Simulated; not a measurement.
{"formula": "Ba3Ga4", "space_group": "Immm", "property": "plasma frequency and Fermi velocity", "method": {"name": "r²SCAN", "program": "The DFT code and BoltzTraP2 26.3.1", "known_error": "In our tests on 28 metals, its plasma frequencies missed the measured ones by 13% in the median and were mostly too high, most of all in the magnets Fe and FeSn, at 1.7 and 2.6 times the measured."}, "notes": ["BoltzTraP2 interpolated the bands from 1163 irreducible k-points. The sums over the Fermi surface are at 300 K, without spin–orbit coupling. The plasma frequency is Drude's, unscreened. All electrons are taken to have one mean free path λ, which isn't calculated. Correlations that make electrons heavier are left out.", "These are the figures of the magnetic order that is given, and can change much with that order."], "caution": "The crystal's structure or ground state is in some doubt; see the notes after the results.", "values": {"plasma_frequency_eV": 2.01, "rms_fermi_velocity_1e5_m_per_s": 2.47, "resistivity_times_mean_free_path_1e-16_ohm_m2": 32.9, "lowest_plasma_frequency_eV": 0.83, "highest_plasma_frequency_eV": 2.81, "resistivity_times_mean_free_path_along_best_axis_1e-16_ohm_m2": 16.4, "resistivity_times_mean_free_path_along_worst_axis_1e-16_ohm_m2": 163, "spin_polarisation_of_current_percent": 4}, "structure": {"cell": {"a": 4.458, "b": 5.116, "c": 20.091}, "sites": [["Ba", "2a", 0, 0, 0], ["Ba", "4j", 0.5, 0, 0.1822], ["Ga", "4i", 0, 0, 0.4351], ["Ga", "4j", 0.5, 0, 0.3716]], "relaxed_in": "r²SCAN", "starting_structure": "a calculated one from the Alexandria database"}, "ground_state": {"method": "r²SCAN", "program": "dft", "energy_above_hull_meV_per_atom": 31, "magnetic_order": "ferromagnetic", "kind_of_order_is_decided_in_this_method": false}, "notes_on_the_results": {"notes": ["The plasma frequency is 2.81 eV along a, 1.86 along b and 0.83 along c, with a root mean square of 2.01.", "The resistivity times λ is 16.4 × 10⁻¹⁶ Ω m² along a, 42.0 along b and 163 along c, with a harmonic mean of 32.9.", "The mean plasma frequency is 1.45 eV for the majority spin and 1.39 eV for the minority spin, which add in squares. In these sums the two spins have 0.47 and 0.36 states per eV and atom, with root-mean-square velocities of 2.37 and 2.59 × 10⁵ m/s. With one relaxation time, the current's spin polarisation is 4%, in favour of the majority spin.", "The remaining notes are on the crystal's structure and ground state.", "The magnetic order is undecided, since the lowest states are too close to rank with confidence. DFT often gives a metal weak moments that the real one lacks, so this one's may not be real."]}, "run_times": {"this_property": ["r²SCAN single point with band energies, 7 runs (7 atoms, 384 k-points, spin-polarised): from 18 s (bands at 73 k-points) to 60 s (bands at 1,163 k-points) on 16 vCPUs (AMD EPYC), summing to 4.1 min.", "BoltzTraP2, band interpolation and Boltzmann transport, 4 runs (7 atoms, 10 bands): from 4 s (73 irreducible k-points) to 10 s (1,163 irreducible k-points) on 4 vCPUs (AMD EPYC), summing to 22 s.", "Together these used 68 vCPU-minutes."]}}